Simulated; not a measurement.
{"fragment": "Cu(hfac)2", "formula": "CuC10H2O4F12", "covered_by": "Cu*, 40 in the cell, or 21.9 a nm²", "abbreviations": {"hfac": "hexafluoroacetylacetonate, C5HO2F6"}, "face": "θ-CuAl₂(001)", "about": "Part of a network of reactions for the thermal atomic layer deposition of CuAl2 on itself. The slab was cut from the crystal at rev-vdW-DF2's lattice (a = 6.044, c = 4.870 Å), and is 7.1 Å thick, with its lowest 55% of atoms held and Al outermost. In rev-vdW-DF2 it had the lowest surface energy of 29 endings of 9 low-index faces that aren't polar, each in its smallest cell, at chemical potentials midway between those of the film's equilibria with its two neighbouring solids. In rev-vdW-DF2's tests of this slab with Cl, CO and an adatom, a finer k-mesh than the energies' moved an energy of adsorption by up to 0.07 eV (5.8%), a wider cell (where the site was the same) by 0.02 eV (1.8%), and more held layers by 0.10 eV (8.0%), where the percentages are of those energies' mean size. The film is taken to be this form of the crystal, though it may grow in another, or be amorphous.", "method": "Plane-wave PAW DFT in our DFT code. rev-vdW-DF2 made the structures and vibrations, from starts that learned potentials proposed, and r²SCAN+rVV10, optB88-vdW and RPBE are single points on those structures. optB88-vdW is close kin to rev-vdW-DF2, so their agreement shows little. RPBE has no dispersion, so it binds large fragments too weakly, to the slab and to each other. A star marks what is adsorbed. Energies are electronic, with no zero-point energy unless they say so. PET-MAD ran with D3 dispersion. The slab is Al80Cu30, with its lowest 60 atoms held, in a cell of 1.83 nm² by 27.5 Å, with a dipole correction. Its k-mesh is 2×2 shifted for structures and 3×3 for energies, which are extrapolated from a Gaussian smearing of 0.2 eV. Each energy had a search for lower electronic states. rev-vdW-DF2's also tested for a magnet, and the other methods have spin only where it found one. In a bond or a structure the slab's atoms are marked (s) and the layer's (l), and z is from the slab's highest atom under the layer alone. Atoms count as bonded within 1.22 times the sum of their covalent radii plus 0.1 Å, and hollows of different stacking aren't told apart. Wavenumbers are with the slab held still, so by the reduced mass the stretch of a bond to one of its atoms is too low, by up to about half where that atom is much the lighter. The layer is held still too, so the stretch of a heavy atom's bond to one of its light atoms can be several times too low. The layer serves as the surface. Its atoms stay near their places in the lowest arrangement found in which all touch the slab, and none of the slab's moves by over about 1.8 Å. Each energy is taken against that layer alone. Whatever the equation names is added to the whole layer. Whether such a layer would form, or last at a process's temperature, isn't tested here.", "the_layer_alone_in_rev-vdW-DF2": {"copies_by_their_bonds": {"Cu to 1 Al": 15, "Cu to 4 Al": 12, "Cu to 6 Al and 2 Cu": 3, "Cu to 2 Al": 3, "Cu to 3 Al and 1 Cu": 2, "Cu to 3 Al": 2, "Cu to 7 Al and 2 Cu": 1, "Cu to 6 Al and 1 Cu": 1, "Cu to 6 Al": 1}, "contacts_of_bonding_length_between_copies": {"Cu–Cu": 100}, "it_rebuilds_the_face": "It moves atoms of the slab by up to about 1.6 Å."}, "known_errors": ["Against 9 binding energies of H, O and small molecules on Ru, Rh and Ir, derived from measurements, the mean absolute error was 0.33 eV (29% of the mean size) in rev-vdW-DF2, 0.49 (43%) in r²SCAN+rVV10, 0.33 (29%) in optB88-vdW and 0.29 (25%) in RPBE. In rev-vdW-DF2, all of them were too strong. RPBE's error is mostly that of NH₃ and two alkanes, which it binds too weakly or not at all. In rev-vdW-DF2, 7 differences between them of over 0.2 eV (0.61 on average) were 25% off, and 100% had the right sign. So rev-vdW-DF2 missed our pass mark (0.2 eV and 25%, with differences under 50% off and 85% right in sign). Trends between faces are barely tested. No measured case had a halogen, a precursor or a large ligand, or was on Mo or a compound.", "In all 26 whole reactions that were checked against tabulated enthalpies (of metal halides, carbonyls and RuO₄), all four methods put the way from the gaseous precursor to the film too far uphill, by a mean 1.6 to 1.9 eV a molecule (47% to 57% of the mean size). Their spread doesn't show this error, and how it's shared among the steps is unknown.", "That check is of clean faces. Among spectators only two values were checked, water's binding among O on Ru and CO's barrier to burning among O on Rh (with 0.44 of a layer, against the measured 0.5), and the mean absolute error was 0.18 eV (20% of the mean size) in rev-vdW-DF2, 0.33 (37%) in r²SCAN+rVV10, 0.18 (21%) in optB88-vdW and 0.27 (30%) in RPBE. These are too few for a pass.", "A lower arrangement may exist. A fragment that is no step's reactant has seldom had such a start.", "Of 161 random states and tops on covered faces, a search twice as long from another seed found one lower by over 0.1 eV for 29 (18%), by 1.12 eV at most, and only a higher one for 25. It found one for 1 of the 2 that had none.", "In 14 random cases with no spin in the narrower cells, VASP's r²SCAN+rVV10 gave the saddles' heights over their two ends within 0.008 eV of this program's on average (1.0% of their mean size), and 0.04 eV at worst."], "search": "The learned potential PET-MAD relaxed 112 starts, and then 96 changes to the lowest. The starts brought the free molecule down onto the layer, so a lower form may lie behind a barrier. Another learned potential relaxed the lowest again, with more starts. DFT relaxed 5 of the proposed structures.", "reaction": "Cu(hfac)2(g) → Cu(hfac)2*", "its_energy_eV": {"covered": {"rev-vdW-DF2": -3.24, "r²SCAN+rVV10": -4.06, "optB88-vdW": -3.49, "RPBE": -0.73, "range": "3.33 eV, 116% of their mean size (0.82 eV without RPBE)", "signs": "agree"}, "clean": {"rev-vdW-DF2": -6.16, "r²SCAN+rVV10": -6.5, "optB88-vdW": -6.59, "RPBE": -3.28}}, "rise_from_the_clean_face_eV": {"rev-vdW-DF2": 2.92, "r²SCAN+rVV10": 2.44, "optB88-vdW": 3.1, "RPBE": 2.55, "range": "0.66 eV, 24% of their mean size (0.66 eV without RPBE)", "signs": "agree"}, "in_rev-vdW-DF2": {"bonded": "Cu to 4 Cu; O to 1 Cu (×3); C to 1 Cu", "bonded_on_the_clean_face": "Cu to 4 Al and 1 Cu; O to 1 Al (×3); C to 1 Al (×2); F to 1 Al; O to 2 Al", "bonds_to_the_slab_Å": {"Cu1–Cu(l)": [2.49, 2.52, 2.52, 2.77], "O2–Cu(l)": [1.98], "O7–Cu(l)": [1.92], "C18–Cu(l)": [2.13], "O21–Cu(l)": [2.01]}, "own_bonds_Å": {"Cu1–O2": 2.23, "O2–C3": 1.29, "C3–C4": 1.39, "C4–C6": 1.41, "C6–O7": 1.25, "C6–C8": 1.55, "C8–F9": 1.35, "C8–F10": 1.35, "C8–F11": 1.36, "C3–C12": 1.54, "C12–F13": 1.36, "C12–F14": 1.35, "C12–F15": 1.35, "Cu1–O16": 2.05, "O16–C17": 1.25, "C17–C18": 1.43, "C18–C20": 1.43, "C20–O21": 1.3, "C20–C22": 1.54, "C22–F23": 1.35, "C22–F24": 1.35, "C22–F25": 1.36, "C17–C26": 1.55, "C26–F27": 1.35, "C26–F28": 1.36, "C26–F29": 1.34}, "bader_charge_e": -1.29, "bader_charges_e": {"Cu1": 0.49, "O2": -1.14, "C3": 0.78, "C4": -0.01, "C6": 0.88, "O7": -1.15, "C8": 1.75, "F9": -0.63, "F10": -0.63, "F11": -0.62, "C12": 1.75, "F13": -0.62, "F14": -0.62, "F15": -0.63, "O16": -1.11, "C17": 0.88, "C18": -0.14, "C20": 0.7, "O21": -1.09, "C22": 1.75, "F23": -0.64, "F24": -0.64, "F25": -0.61, "C26": 1.74, "F27": -0.61, "F28": -0.64, "F29": -0.64}, "work_function_eV": {"the_layer_alone": 4.73, "with_it": 5.14}, "wavenumbers_cm-1": "20 23 24 24 31 32 36 42 44 49 53 57 66 69 82 88 103 117 129 137 155 165 178 181 218 228 233 244 258 267 294 310 315 326 342 355 357 422 423 438 446 475 485 498 500 547 550 557 572 611 626 631 693 697 709 713 732 775 782 809 811 890 927 1032 1047 1059 1066 1075 1079 1087 1110 1116 1121 1130 1153 1179 1202 1234 1269 1363 1414 1433 1508 1522 1574 3086 3149", "structure_Å": "Cu1 0.00 0.00 2.80; O2 -1.85 -0.56 3.90; C3 -1.84 -0.53 5.19; C4 -1.50 0.57 5.96; H5 -1.39 0.45 7.03; C6 -1.34 1.86 5.40; O7 -1.58 2.17 4.21; C8 -0.93 3.03 6.32; F9 -0.04 3.83 5.71; F10 -0.38 2.60 7.48; F11 -2.02 3.77 6.63; C12 -2.29 -1.84 5.87; F13 -3.62 -2.04 5.61; F14 -1.62 -2.90 5.37; F15 -2.13 -1.82 7.20; O16 1.16 1.13 4.06; C17 2.31 0.84 4.45; C18 2.94 -0.44 4.50; H19 3.91 -0.50 4.99; C20 2.19 -1.65 4.40; O21 0.92 -1.73 4.11; C22 2.80 -2.88 5.10; F23 2.24 -4.05 4.69; F24 4.14 -2.97 4.93; F25 2.57 -2.78 6.44; C26 3.09 2.02 5.10; F27 2.73 2.11 6.41; F28 4.44 1.85 5.05; F29 2.80 3.19 4.51; Cu(l) 1.42 -0.16 0.76; Cu(l) -1.16 0.92 0.76; Cu(l) 1.28 -2.40 2.25; Cu(l) -0.80 -1.64 1.06; Cu(l) -3.10 -1.20 2.50; Cu(l) -1.46 2.87 2.42; Cu(l) 3.51 -0.94 2.50"}, "doubts": ["Some of these results are doubtful; see the notes after them."], "notes_on_the_results": {"doubts": ["Cu(hfac)2* moves distant atoms of the slab or the layer by up to 0.77 Å, so its energy may include a change of the face itself.", "On PET-MAD 48 of 112 starts of Cu(hfac)2* broke up, so it may split as it lands. Its state is only the lowest that stayed whole.", "On PET-MAD 41 of 112 starts of Cu(hfac)2* on the clean face broke up, so it may split as it lands. Its state is only the lowest that stayed whole.", "The layer itself may not last. In rev-vdW-DF2 a structure of it in which one of the slab's atoms left its site lay 0.98 eV lower, and was set aside."]}, "run_times": ["a search for a fragment's layers with the learned potential PET-MAD (153 atoms): 6,309 s on 16 vCPUs (AMD EPYC).", "anneals by molecular dynamics, and relaxations with a learned potential, and not DFT (150 atoms): 49 s on one shared H100.", "relaxations with a learned potential, and not DFT, 2 runs (150 to 179 atoms): 2 to 86 s each on one shared H100.", "rev-vdW-DF2 relaxation of a slab in our DFT code, 10 runs (150 to 179 atoms): 291 to 2,135 s each on 16 vCPUs (AMD EPYC, Intel Xeon).", "a run of our DFT code that needed more memory, 5 runs (150 to 179 atoms): 263 to 640 s each on 16 vCPUs (AMD EPYC, Intel Xeon).", "rev-vdW-DF2 single point on a slab in our DFT code, with a search for lower electronic states, 5 runs (150 to 179 atoms): 178 to 579 s each on 32 vCPUs (AMD EPYC, Intel Xeon).", "a search for a fragment's poses with the learned potential PET-MAD (179 atoms): 2,968 s on 16 vCPUs (AMD EPYC).", "r²SCAN+rVV10 single point on a slab in our DFT code, with a search for lower electronic states, 3 runs (150 to 179 atoms): 403 to 1,051 s each on 16 vCPUs (AMD EPYC, Intel Xeon).", "optB88-vdW single point on a slab in our DFT code, with a search for lower electronic states, 3 runs (150 to 179 atoms): 139 to 303 s each on 16 vCPUs (Intel Xeon).", "RPBE single point on a slab in our DFT code, with a search for lower electronic states, 3 runs (150 to 179 atoms): 70 to 248 s each on 16 vCPUs (AMD EPYC, Intel Xeon).", "rev-vdW-DF2 single point on a slab in our DFT code, with a search for lower electronic states, 2 runs (150 atoms): 130 to 165 s each on 16 vCPUs (Intel Xeon).", "rev-vdW-DF2 force constants of an adsorbate by finite differences in our DFT code, 5 runs (179 atoms): 1,556 to 4,527 s each on 16 vCPUs (AMD EPYC, Intel Xeon)."]}